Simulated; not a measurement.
{"material": "amorphous La₀.₈Zr₀.₂O₁.₆ on 4H-SiC", "family": "amorphous insulators on GaN and silicon carbide", "design": {"channel": "4H-SiC", "host": "La", "guest": "Zr", "share": 0.2, "nitrogen": 0}, "what": "one periodic stack of partly crystallised La₀.₈Zr₀.₂O₁.₆ and 4H-SiC(0001), with two interfaces", "formula": "La28Zr7C120H24O68Si120", "method": "Quenched from the melt with the learned potential PET-MAD, and partly relaxed in r²SCAN with the channel's inner planes held. The barriers use this stack's line-up, HSE06 edges for the channel, and dielectric-dependent PBE0 edges for the vibrating glass. The channel is two mirrored halves, whose backs are capped with hydrogen and face each other across a gap.", "check_against_measurements": {"summary": "Barriers for holes were compared with 18 photoemission values from three groups, mostly of simple oxides on GaN. A change of insulator within one group's values was 0.63 eV off, against 1.03 eV for predicting no change, but among the metal oxides alone it was hardly better than predicting no change. Barriers for electrons failed the same check (1.6 eV off, no better than no change), and oxynitrides, the interface's own dipole and the other properties are unchecked.", "properties": {"barrier for holes": {"bar": "missed, with an error in a change of 0.63 eV, where 0.5 was allowed and predicting no change gives 1.03", "least_change_taken_as_resolved": "0.65 eV"}}, "failed": {"barrier for electrons": "an error in a change of 1.63 eV, against a bar of 0.50 and 1.60 for predicting no change"}}, "known_limit": "Against 12 measured cases on GaN and SiC, ten of this method's conduction edges were within about 0.8 eV, as often high as low. MgO's was about 3 eV too low, and that of an oxide of Al and Ti 1.5 eV too high. So a change in the barrier for electrons between insulators was no better than predicting none.", "caveats": ["By our own rule, a cell is partly crystallised if its cations' strongest Bragg peak is over half a perfect crystal's. Glassy ones have 0.15 to 0.4 of it, and some lie between.", "The hybrid's gaps of these glasses can miss those of real films by about 2 eV either way. Silica's is 9.9 eV against a measured 8.9 (Afanas'ev and Stesmans, 2000), and MgO's barriers on GaN are 2.3 eV for holes and 0.1 for electrons, against a measured 1.2 and 2.8 (Supardan and colleagues, 2019)."], "caution": "Some of these results are doubtful; see the notes after them.", "quench_ps": 13.8, "partly_crystallised": true, "strongest_bragg_peak_of_the_cations": 0.627, "barriers_ev": {"electrons": 0.322, "holes": 2.016}, "r2scan_gap_at_one_k_point_ev": 1.551, "largest_force_left_ev_angstrom": 0.435, "structure_from_learned_potential": {"lattice_angstrom": [[9.228, 5.328, 0.0], [-9.228, 5.328, 0.0], [0.0, 0.0, 46.304]], "sites_fractional": [["Si", 0.9888, 0.4932, 0.5909], ["Si", 0.1651, 0.8296, 0.5929], ["Si", 0.0086, 0.0055, 0.5918], ["Si", 0.1631, 0.3374, 0.5919], ["Si", 0.3304, 0.6658, 0.5919], ["Si", 0.3344, 0.1618, 0.5931], ["Si", 0.494, 0.4965, 0.5924], ["Si", 0.6609, 0.8287, 0.5909], ["Si", 0.4987, 0.9986, 0.5936], ["Si", 0.6647, 0.3367, 0.5917], ["Si", 0.8339, 0.6699, 0.5917], ["Si", 0.8334, 0.1614, 0.5931], ["C", 0.1614, 0.6621, 0.5789], ["C", 0.3323, 0.9965, 0.579], ["C", 0.1719, 0.1723, 0.5788], ["C", 0.3318, 0.5007, 0.5784], ["C", 0.497, 0.8336, 0.5784], ["C", 0.4961, 0.331, 0.5788], ["C", 0.6629, 0.6629, 0.5785], ["C", 0.8338, 0.9961, 0.5789], ["C", 0.6663, 0.1666, 0.5801], ["C", 0.829, 0.5018, 0.5774], ["C", 0.0019, 0.8348, 0.5789], ["C", 0.995, 0.3294, 0.5779], ["Si", 0.1657, 0.666, 0.5378], ["Si", 0.3333, 0.9994, 0.5379], ["Si", 0.168, 0.168, 0.5377], ["Si", 0.3332, 0.5001, 0.5375], ["Si", 0.4992, 0.8338, 0.5375], ["Si", 0.4989, 0.3328, 0.5377], ["Si", 0.6658, 0.6656, 0.5375], ["Si", 0.8336, 0.9995, 0.5378], ["Si", 0.6665, 0.1665, 0.5382], ["Si", 0.8324, 0.5004, 0.5371], ["Si", 0.0004, 0.8335, 0.5377], ["Si", 0.9989, 0.3323, 0.5374], ["C", 0.1667, 0.5, 0.524], ["C", 0.3333, 0.8333, 0.524], ["C", 0.1667, 1.0, 0.524], ["C", 0.3333, 0.3333, 0.524], ["C", 0.5, 0.6667, 0.524], ["C", 0.5, 0.1667, 0.524], ["C", 0.6667, 0.5, 0.524], ["C", 0.8333, 0.8333, 0.524], ["C", 0.6667, 1.0, 0.524], ["C", 0.8333, 0.3333, 0.524], ["C", 0.0, 0.6667, 0.524], ["C", 0.0, 0.1667, 0.524], ["Si", 0.1667, 0.5, 0.4831], ["Si", 0.3333, 0.8333, 0.4831], ["Si", 0.1667, 1.0, 0.4831], ["Si", 0.3333, 0.3333, 0.4831], ["Si", 0.5, 0.6667, 0.4831], ["Si", 0.5, 0.1667, 0.4831], ["Si", 0.6667, 0.5, 0.4831], ["Si", 0.8333, 0.8333, 0.4831], ["Si", 0.6667, 1.0, 0.4831], ["Si", 0.8333, 0.3333, 0.4831], ["Si", 0.0, 0.6667, 0.4831], ["Si", 0.0, 0.1667, 0.4831], ["C", 0.1667, 0.6667, 0.4695], ["C", 0.3333, 0.0, 0.4695], ["C", 0.1667, 0.1667, 0.4695], ["C", 0.3333, 0.5, 0.4695], ["C", 0.5, 0.8333, 0.4695], ["C", 0.5, 0.3333, 0.4695], ["C", 0.6667, 0.6667, 0.4695], ["C", 0.8333, 0.0, 0.4695], ["C", 0.6667, 0.1667, 0.4695], ["C", 0.8333, 0.5, 0.4695], ["C", 0.0, 0.8333, 0.4695], ["C", 0.0, 0.3333, 0.4695], ["Si", 0.1667, 0.6667, 0.4287], ["Si", 0.3333, 0.0, 0.4287], ["Si", 0.1667, 0.1667, 0.4287], ["Si", 0.3333, 0.5, 0.4287], ["Si", 0.5, 0.8333, 0.4287], ["Si", 0.5, 0.3333, 0.4287], ["Si", 0.6667, 0.6667, 0.4287], ["Si", 0.8333, 0.0, 0.4287], ["Si", 0.6667, 0.1667, 0.4287], ["Si", 0.8333, 0.5, 0.4287], ["Si", 0.0, 0.8333, 0.4287], ["Si", 0.0, 0.3333, 0.4287], ["C", 1.0, 0.5, 0.4152], ["C", 0.1667, 0.8333, 0.4152], ["C", 0.0, 0.0, 0.4152], ["C", 0.1667, 0.3333, 0.4152], ["C", 0.3333, 0.6667, 0.4152], ["C", 0.3333, 0.1667, 0.4152], ["C", 0.5, 0.5, 0.4152], ["C", 0.6667, 0.8333, 0.4152], ["C", 0.5, 1.0, 0.4152], ["C", 0.6667, 0.3333, 0.4152], ["C", 0.8333, 0.6667, 0.4152], ["C", 0.8333, 0.1667, 0.4152], ["Si", 1.0, 0.5, 0.3743], ["Si", 0.1667, 0.8333, 0.3743], ["Si", 0.0, 0.0, 0.3743], ["Si", 0.1667, 0.3333, 0.3743], ["Si", 0.3333, 0.6667, 0.3743], ["Si", 0.3333, 0.1667, 0.3743], ["Si", 0.5, 0.5, 0.3743], ["Si", 0.6667, 0.8333, 0.3743], ["Si", 0.5, 1.0, 0.3743], ["Si", 0.6667, 0.3333, 0.3743], ["Si", 0.8333, 0.6667, 0.3743], ["Si", 0.8333, 0.1667, 0.3743], ["C", 0.1667, 0.6667, 0.3607], ["C", 0.3333, 0.0, 0.3607], ["C", 0.1667, 0.1667, 0.3607], ["C", 0.3333, 0.5, 0.3607], ["C", 0.5, 0.8333, 0.3607], ["C", 0.5, 0.3333, 0.3607], ["C", 0.6667, 0.6667, 0.3607], ["C", 0.8333, 0.0, 0.3607], ["C", 0.6667, 0.1667, 0.3607], ["C", 0.8333, 0.5, 0.3607], ["C", 0.0, 0.8333, 0.3607], ["C", 0.0, 0.3333, 0.3607], ["H", 0.1667, 0.6667, 0.3376], ["H", 0.3333, 0.0, 0.3376], ["H", 0.1667, 0.1667, 0.3376], ["H", 0.3333, 0.5, 0.3376], ["H", 0.5, 0.8333, 0.3376], ["H", 0.5, 0.3333, 0.3376], ["H", 0.6667, 0.6667, 0.3376], ["H", 0.8333, 0.0, 0.3376], ["H", 0.6667, 0.1667, 0.3376], ["H", 0.8333, 0.5, 0.3376], ["H", 0.0, 0.8333, 0.3376], ["H", 0.0, 0.3333, 0.3376], ["Si", 0.0079, 0.5017, 1.0], ["Si", 0.1703, 0.8338, 0.999], ["Si", 0.9959, 0.0027, 0.9996], ["Si", 0.1665, 0.3318, 0.0038], ["Si", 0.3352, 0.6687, 0.9987], ["Si", 0.331, 0.1636, 0.0005], ["Si", 0.5012, 0.4968, 0.9997], ["Si", 0.6654, 0.8293, 0.0001], ["Si", 0.5032, 0.0, 0.9988], ["Si", 0.6693, 0.3345, 0.0001], ["Si", 0.835, 0.6662, 0.9987], ["Si", 0.8359, 0.1715, 0.9999], ["C", 0.1706, 0.669, 0.0136], ["C", 0.3357, 0.9991, 0.0133], ["C", 0.1654, 0.1645, 0.0146], ["C", 0.3359, 0.5018, 0.0131], ["C", 0.5008, 0.8327, 0.0133], ["C", 0.4997, 0.3314, 0.0137], ["C", 0.6675, 0.664, 0.0135], ["C", 0.8299, 0.0, 0.0136], ["C", 0.6673, 0.167, 0.0135], ["C", 0.8381, 0.5015, 0.0131], ["C", 0.0017, 0.8352, 0.0122], ["C", 0.0015, 0.334, 0.0148], ["Si", 0.1676, 0.6675, 0.0542], ["Si", 0.3339, 0.9996, 0.0541], ["Si", 0.1662, 0.1661, 0.0549], ["Si", 0.3337, 0.5005, 0.0544], ["Si", 0.4999, 0.8334, 0.054], ["Si", 0.5002, 0.3331, 0.0543], ["Si", 0.667, 0.6661, 0.0542], ["Si", 0.8323, 0.9998, 0.0542], ["Si", 0.6663, 0.1663, 0.0541], ["Si", 0.8343, 0.5006, 0.0539], ["Si", 0.0003, 0.8334, 0.0536], ["Si", 0.0, 0.3333, 0.055], ["C", 0.1667, 0.5, 0.0679], ["C", 0.3333, 0.8333, 0.0679], ["C", 0.1667, 1.0, 0.0679], ["C", 0.3333, 0.3333, 0.0679], ["C", 0.5, 0.6667, 0.0679], ["C", 0.5, 0.1667, 0.0679], ["C", 0.6667, 0.5, 0.0679], ["C", 0.8333, 0.8333, 0.0679], ["C", 0.6667, 1.0, 0.0679], ["C", 0.8333, 0.3333, 0.0679], ["C", 0.0, 0.6667, 0.0679], ["C", 0.0, 0.1667, 0.0679], ["Si", 0.1667, 0.5, 0.1088], ["Si", 0.3333, 0.8333, 0.1088], ["Si", 0.1667, 1.0, 0.1088], ["Si", 0.3333, 0.3333, 0.1088], ["Si", 0.5, 0.6667, 0.1088], ["Si", 0.5, 0.1667, 0.1088], ["Si", 0.6667, 0.5, 0.1088], ["Si", 0.8333, 0.8333, 0.1088], ["Si", 0.6667, 1.0, 0.1088], ["Si", 0.8333, 0.3333, 0.1088], ["Si", 0.0, 0.6667, 0.1088], ["Si", 0.0, 0.1667, 0.1088], ["C", 0.1667, 0.6667, 0.1224], ["C", 0.3333, 0.0, 0.1224], ["C", 0.1667, 0.1667, 0.1224], ["C", 0.3333, 0.5, 0.1224], ["C", 0.5, 0.8333, 0.1224], ["C", 0.5, 0.3333, 0.1224], ["C", 0.6667, 0.6667, 0.1224], ["C", 0.8333, 0.0, 0.1224], ["C", 0.6667, 0.1667, 0.1224], ["C", 0.8333, 0.5, 0.1224], ["C", 0.0, 0.8333, 0.1224], ["C", 0.0, 0.3333, 0.1224], ["Si", 0.1667, 0.6667, 0.1631], ["Si", 0.3333, 0.0, 0.1631], ["Si", 0.1667, 0.1667, 0.1631], ["Si", 0.3333, 0.5, 0.1631], ["Si", 0.5, 0.8333, 0.1631], ["Si", 0.5, 0.3333, 0.1631], ["Si", 0.6667, 0.6667, 0.1631], ["Si", 0.8333, 0.0, 0.1631], ["Si", 0.6667, 0.1667, 0.1631], ["Si", 0.8333, 0.5, 0.1631], ["Si", 0.0, 0.8333, 0.1631], ["Si", 0.0, 0.3333, 0.1631], ["C", 1.0, 0.5, 0.1766], ["C", 0.1667, 0.8333, 0.1766], ["C", 0.0, 0.0, 0.1766], ["C", 0.1667, 0.3333, 0.1766], ["C", 0.3333, 0.6667, 0.1766], ["C", 0.3333, 0.1667, 0.1766], ["C", 0.5, 0.5, 0.1766], ["C", 0.6667, 0.8333, 0.1766], ["C", 0.5, 1.0, 0.1766], ["C", 0.6667, 0.3333, 0.1766], ["C", 0.8333, 0.6667, 0.1766], ["C", 0.8333, 0.1667, 0.1766], ["Si", 1.0, 0.5, 0.2175], ["Si", 0.1667, 0.8333, 0.2175], ["Si", 0.0, 0.0, 0.2175], ["Si", 0.1667, 0.3333, 0.2175], ["Si", 0.3333, 0.6667, 0.2175], ["Si", 0.3333, 0.1667, 0.2175], ["Si", 0.5, 0.5, 0.2175], ["Si", 0.6667, 0.8333, 0.2175], ["Si", 0.5, 1.0, 0.2175], ["Si", 0.6667, 0.3333, 0.2175], ["Si", 0.8333, 0.6667, 0.2175], ["Si", 0.8333, 0.1667, 0.2175], ["C", 0.1667, 0.6667, 0.2311], ["C", 0.3333, 0.0, 0.2311], ["C", 0.1667, 0.1667, 0.2311], ["C", 0.3333, 0.5, 0.2311], ["C", 0.5, 0.8333, 0.2311], ["C", 0.5, 0.3333, 0.2311], ["C", 0.6667, 0.6667, 0.2311], ["C", 0.8333, 0.0, 0.2311], ["C", 0.6667, 0.1667, 0.2311], ["C", 0.8333, 0.5, 0.2311], ["C", 0.0, 0.8333, 0.2311], ["C", 0.0, 0.3333, 0.2311], ["H", 0.1667, 0.6667, 0.2542], ["H", 0.3333, 0.0, 0.2542], ["H", 0.1667, 0.1667, 0.2542], ["H", 0.3333, 0.5, 0.2542], ["H", 0.5, 0.8333, 0.2542], ["H", 0.5, 0.3333, 0.2542], ["H", 0.6667, 0.6667, 0.2542], ["H", 0.8333, 0.0, 0.2542], ["H", 0.6667, 0.1667, 0.2542], ["H", 0.8333, 0.5, 0.2542], ["H", 0.0, 0.8333, 0.2542], ["H", 0.0, 0.3333, 0.2542], ["O", 0.0468, 0.1268, 0.8426], ["O", 0.4963, 0.492, 0.9643], ["O", 0.5924, 0.6756, 0.8456], ["La", 0.218, 0.7195, 0.7329], ["Zr", 0.6691, 0.5322, 0.6519], ["Zr", 0.3413, 0.8313, 0.9332], ["O", 0.2958, 0.1568, 0.8086], ["O", 0.2544, 0.7171, 0.7838], ["O", 0.7979, 0.474, 0.7847], ["O", 0.5926, 0.9807, 0.7849], ["O", 0.6618, 0.353, 0.627], ["O", 0.4943, 0.9971, 0.63], ["O", 0.2382, 0.2048, 0.9139], ["O", 0.1572, 0.3533, 0.6271], ["O", 0.5783, 0.209, 0.8173], ["O", 0.7776, 0.2398, 0.7429], ["La", 0.5854, 0.7627, 0.7973], ["O", 0.0276, 0.4979, 0.9656], ["La", 0.4876, 0.2436, 0.9296], ["O", 0.8333, 0.8736, 0.8066], ["O", 0.1818, 0.8353, 0.9635], ["O", 0.0699, 0.9153, 0.878], ["O", 0.2795, 0.4524, 0.6896], ["O", 0.3784, 0.4985, 0.7897], ["La", 0.1003, 0.9609, 0.931], ["O", 0.5152, 0.3288, 0.7419], ["O", 0.4889, 0.4905, 0.6289], ["O", 0.207, 0.1549, 0.7393], ["O", 0.0216, 0.3089, 0.8003], ["O", 0.314, 0.1562, 0.966], ["O", 0.1839, 0.5526, 0.8367], ["O", 0.6755, 0.9757, 0.6829], ["La", 0.6962, 0.4936, 0.8644], ["O", 0.7909, 0.8358, 0.9106], ["O", 0.3493, 0.8825, 0.8457], ["Zr", 0.1985, 0.5112, 0.7939], ["O", 0.9869, 0.6897, 0.7255], ["La", 0.0077, 0.2636, 0.7226], ["O", 0.0364, 0.0266, 0.6267], ["O", 0.687, 0.2033, 0.9125], ["O", 0.2202, 0.0219, 0.6889], ["Zr", 0.8705, 0.7007, 0.7921], ["La", 0.3613, 0.9686, 0.7988], ["Zr", 0.379, 0.1348, 0.7217], ["La", 0.4877, 0.737, 0.6658], ["O", 0.8329, 0.1447, 0.6283], ["Zr", 0.3222, 0.9605, 0.6577], ["O", 0.7014, 0.5124, 0.913], ["O", 0.336, 0.6693, 0.9633], ["O", 0.6703, 0.4095, 0.6836], ["La", 0.0075, 0.9274, 0.7235], ["O", 0.0126, 0.1086, 0.6881], ["O", 0.4939, 0.1027, 0.6898], ["O", 0.1724, 0.8297, 0.6286], ["La", 0.9996, 0.3188, 0.8574], ["O", 0.1768, 0.4819, 0.748], ["O", 0.3396, 0.0001, 0.9123], ["O", 0.6718, 0.3396, 0.9653], ["O", 0.8995, 0.4733, 0.8745], ["La", 0.4087, 0.5036, 0.7321], ["O", 0.6445, 0.8164, 0.626], ["La", 0.8429, 0.9358, 0.6556], ["O", 0.8458, 0.1918, 0.9653], ["Zr", 0.6644, 0.6592, 0.9352], ["La", 0.1043, 0.7199, 0.8622], ["O", 0.6714, 0.6812, 0.6798], ["O", 0.3278, 0.6634, 0.6271], ["La", 0.259, 0.4179, 0.9358], ["La", 0.5562, 0.0735, 0.8706], ["O", 0.3382, 0.1451, 0.6291], ["La", 0.1213, 0.5339, 0.6584], ["O", 0.5058, 0.992, 0.9634], ["La", 0.8646, 0.4366, 0.9302], ["La", 0.6258, 0.9864, 0.7306], ["La", 0.7887, 0.4573, 0.7267], ["La", 0.8466, 0.8974, 0.8589], ["O", 0.9875, 0.0173, 0.9651], ["O", 0.3737, 0.9796, 0.745], ["O", 0.6707, 0.6309, 0.7728], ["La", 0.0608, 0.0916, 0.792], ["O", 0.4651, 0.7349, 0.7311], ["O", 0.2013, 0.6811, 0.9052], ["O", 0.5068, 0.8674, 0.9051], ["O", 0.0527, 0.8678, 0.7759], ["O", 0.7737, 0.0787, 0.8622], ["La", 0.2212, 0.2357, 0.6587], ["La", 0.3884, 0.6474, 0.8735], ["O", 0.959, 0.4739, 0.6255], ["O", 0.1878, 0.4096, 0.8879], ["La", 0.7142, 0.2185, 0.6606], ["O", 0.502, 0.2731, 0.8743], ["O", 0.8813, 0.0287, 0.7463], ["La", 0.251, 0.1541, 0.8654], ["O", 0.8339, 0.6776, 0.6275], ["O", 0.661, 0.8154, 0.9647], ["O", 0.8272, 0.6641, 0.9633], ["La", 0.7717, 0.2285, 0.7925], ["O", 0.8917, 0.6839, 0.8348], ["La", 0.5178, 0.3663, 0.7922], ["O", 0.4733, 0.5735, 0.9121], ["O", 0.9319, 0.3856, 0.6922], ["O", 0.2917, 0.7835, 0.6813], ["La", 0.7301, 0.0176, 0.9316]]}, "structure_after_r2scan": {"lattice_angstrom": [[9.228, 5.328, 0.0], [-9.228, 5.328, 0.0], [0.0, 0.0, 46.304]], "sites_fractional": [["Si", 0.9881, 0.4922, 0.5904], ["Si", 0.1648, 0.8294, 0.5928], ["Si", 0.0068, 0.0051, 0.5917], ["Si", 0.1622, 0.3389, 0.591], ["Si", 0.3324, 0.6664, 0.5915], ["Si", 0.3338, 0.1623, 0.5924], ["Si", 0.4928, 0.4958, 0.5914], ["Si", 0.6632, 0.8305, 0.5913], ["Si", 0.4995, 0.9991, 0.593], ["Si", 0.6645, 0.3361, 0.5914], ["Si", 0.8314, 0.6675, 0.5922], ["Si", 0.8339, 0.1613, 0.5925], ["C", 0.1619, 0.6621, 0.5789], ["C", 0.3319, 0.9962, 0.5787], ["C", 0.1706, 0.1721, 0.5787], ["C", 0.3318, 0.501, 0.5777], ["C", 0.4989, 0.8343, 0.5783], ["C", 0.4964, 0.3309, 0.5783], ["C", 0.6626, 0.6633, 0.5786], ["C", 0.8338, 0.9962, 0.5785], ["C", 0.6665, 0.1669, 0.5798], ["C", 0.8285, 0.5016, 0.5773], ["C", 0.0002, 0.8334, 0.5793], ["C", 0.9943, 0.3294, 0.5772], ["Si", 0.1658, 0.6659, 0.5378], ["Si", 0.3331, 0.9991, 0.5378], ["Si", 0.1678, 0.168, 0.5377], ["Si", 0.3332, 0.5001, 0.5372], ["Si", 0.4997, 0.8338, 0.5376], ["Si", 0.499, 0.3327, 0.5375], ["Si", 0.6659, 0.6657, 0.5376], ["Si", 0.8336, 0.9993, 0.5377], ["Si", 0.6667, 0.1666, 0.5381], ["Si", 0.8323, 0.5005, 0.5372], ["Si", 1.0, 0.833, 0.5379], ["Si", 0.9987, 0.3321, 0.5372], ["C", 0.1667, 0.5, 0.524], ["C", 0.3333, 0.8333, 0.524], ["C", 0.1667, 1.0, 0.524], ["C", 0.3333, 0.3333, 0.524], ["C", 0.5, 0.6667, 0.524], ["C", 0.5, 0.1667, 0.524], ["C", 0.6667, 0.5, 0.524], ["C", 0.8333, 0.8333, 0.524], ["C", 0.6667, 1.0, 0.524], ["C", 0.8333, 0.3333, 0.524], ["C", 0.0, 0.6667, 0.524], ["C", 0.0, 0.1667, 0.524], ["Si", 0.1667, 0.5, 0.4831], ["Si", 0.3333, 0.8333, 0.4831], ["Si", 0.1667, 1.0, 0.4831], ["Si", 0.3333, 0.3333, 0.4831], ["Si", 0.5, 0.6667, 0.4831], ["Si", 0.5, 0.1667, 0.4831], ["Si", 0.6667, 0.5, 0.4831], ["Si", 0.8333, 0.8333, 0.4831], ["Si", 0.6667, 1.0, 0.4831], ["Si", 0.8333, 0.3333, 0.4831], ["Si", 0.0, 0.6667, 0.4831], ["Si", 0.0, 0.1667, 0.4831], ["C", 0.1667, 0.6667, 0.4695], ["C", 0.3333, 0.0, 0.4695], ["C", 0.1667, 0.1667, 0.4695], ["C", 0.3333, 0.5, 0.4695], ["C", 0.5, 0.8333, 0.4695], ["C", 0.5, 0.3333, 0.4695], ["C", 0.6667, 0.6667, 0.4695], ["C", 0.8333, 0.0, 0.4695], ["C", 0.6667, 0.1667, 0.4695], ["C", 0.8333, 0.5, 0.4695], ["C", 0.0, 0.8333, 0.4695], ["C", 0.0, 0.3333, 0.4695], ["Si", 0.1667, 0.6667, 0.4287], ["Si", 0.3333, 0.0, 0.4287], ["Si", 0.1667, 0.1667, 0.4287], ["Si", 0.3333, 0.5, 0.4287], ["Si", 0.5, 0.8333, 0.4287], ["Si", 0.5, 0.3333, 0.4287], ["Si", 0.6667, 0.6667, 0.4287], ["Si", 0.8333, 0.0, 0.4287], ["Si", 0.6667, 0.1667, 0.4287], ["Si", 0.8333, 0.5, 0.4287], ["Si", 0.0, 0.8333, 0.4287], ["Si", 0.0, 0.3333, 0.4287], ["C", 1.0, 0.5, 0.4152], ["C", 0.1667, 0.8333, 0.4152], ["C", 0.0, 0.0, 0.4152], ["C", 0.1667, 0.3333, 0.4152], ["C", 0.3333, 0.6667, 0.4152], ["C", 0.3333, 0.1667, 0.4152], ["C", 0.5, 0.5, 0.4152], ["C", 0.6667, 0.8333, 0.4152], ["C", 0.5, 1.0, 0.4152], ["C", 0.6667, 0.3333, 0.4152], ["C", 0.8333, 0.6667, 0.4152], ["C", 0.8333, 0.1667, 0.4152], ["Si", 1.0, 0.5, 0.3743], ["Si", 0.1667, 0.8333, 0.3743], ["Si", 0.0, 0.0, 0.3743], ["Si", 0.1667, 0.3333, 0.3743], ["Si", 0.3333, 0.6667, 0.3743], ["Si", 0.3333, 0.1667, 0.3743], ["Si", 0.5, 0.5, 0.3743], ["Si", 0.6667, 0.8333, 0.3743], ["Si", 0.5, 1.0, 0.3743], ["Si", 0.6667, 0.3333, 0.3743], ["Si", 0.8333, 0.6667, 0.3743], ["Si", 0.8333, 0.1667, 0.3743], ["C", 0.1667, 0.6667, 0.3607], ["C", 0.3333, 0.0, 0.3607], ["C", 0.1667, 0.1667, 0.3607], ["C", 0.3333, 0.5, 0.3607], ["C", 0.5, 0.8333, 0.3607], ["C", 0.5, 0.3333, 0.3607], ["C", 0.6667, 0.6667, 0.3607], ["C", 0.8333, 0.0, 0.3607], ["C", 0.6667, 0.1667, 0.3607], ["C", 0.8333, 0.5, 0.3607], ["C", 0.0, 0.8333, 0.3607], ["C", 0.0, 0.3333, 0.3607], ["H", 0.1667, 0.6667, 0.3376], ["H", 0.3333, 0.0, 0.3376], ["H", 0.1667, 0.1667, 0.3376], ["H", 0.3333, 0.5, 0.3376], ["H", 0.5, 0.8333, 0.3376], ["H", 0.5, 0.3333, 0.3376], ["H", 0.6667, 0.6667, 0.3376], ["H", 0.8333, 0.0, 0.3376], ["H", 0.6667, 0.1667, 0.3376], ["H", 0.8333, 0.5, 0.3376], ["H", 0.0, 0.8333, 0.3376], ["H", 0.0, 0.3333, 0.3376], ["Si", 0.006, 0.5035, 1.0], ["Si", 0.1689, 0.8339, 0.9993], ["Si", 0.9944, 0.0026, 0.9989], ["Si", 0.1649, 0.3322, 0.0096], ["Si", 0.333, 0.6682, 0.9986], ["Si", 0.3319, 0.1662, 0.0001], ["Si", 0.5027, 0.4963, 1.0], ["Si", 0.6631, 0.8265, 0.9995], ["Si", 0.5018, 0.9992, 0.9986], ["Si", 0.6695, 0.334, 0.9996], ["Si", 0.8345, 0.6663, 0.9985], ["Si", 0.8343, 0.1698, 0.9992], ["C", 0.1693, 0.669, 0.0138], ["C", 0.3348, 0.0006, 0.0129], ["C", 0.1643, 0.1646, 0.0144], ["C", 0.3346, 0.5004, 0.0128], ["C", 0.4996, 0.8316, 0.013], ["C", 0.5003, 0.3311, 0.0137], ["C", 0.6672, 0.6637, 0.0136], ["C", 0.8289, 0.9989, 0.0129], ["C", 0.6671, 0.1663, 0.0131], ["C", 0.8368, 0.5014, 0.013], ["C", 0.001, 0.8359, 0.0119], ["C", 0.9994, 0.3339, 0.0147], ["Si", 0.1673, 0.668, 0.0541], ["Si", 0.3343, 0.0001, 0.0538], ["Si", 0.1659, 0.1652, 0.0555], ["Si", 0.3344, 0.5011, 0.0551], ["Si", 0.4997, 0.8335, 0.0538], ["Si", 0.5008, 0.3328, 0.0542], ["Si", 0.6673, 0.6659, 0.0541], ["Si", 0.8314, 0.9991, 0.0538], ["Si", 0.6661, 0.1658, 0.0538], ["Si", 0.834, 0.5009, 0.0538], ["Si", 0.9996, 0.8334, 0.0534], ["Si", 0.9986, 0.3331, 0.0555], ["C", 0.1667, 0.5, 0.0679], ["C", 0.3333, 0.8333, 0.0679], ["C", 0.1667, 1.0, 0.0679], ["C", 0.3333, 0.3333, 0.0679], ["C", 0.5, 0.6667, 0.0679], ["C", 0.5, 0.1667, 0.0679], ["C", 0.6667, 0.5, 0.0679], ["C", 0.8333, 0.8333, 0.0679], ["C", 0.6667, 1.0, 0.0679], ["C", 0.8333, 0.3333, 0.0679], ["C", 0.0, 0.6667, 0.0679], ["C", 0.0, 0.1667, 0.0679], ["Si", 0.1667, 0.5, 0.1088], ["Si", 0.3333, 0.8333, 0.1088], ["Si", 0.1667, 1.0, 0.1088], ["Si", 0.3333, 0.3333, 0.1088], ["Si", 0.5, 0.6667, 0.1088], ["Si", 0.5, 0.1667, 0.1088], ["Si", 0.6667, 0.5, 0.1088], ["Si", 0.8333, 0.8333, 0.1088], ["Si", 0.6667, 1.0, 0.1088], ["Si", 0.8333, 0.3333, 0.1088], ["Si", 0.0, 0.6667, 0.1088], ["Si", 0.0, 0.1667, 0.1088], ["C", 0.1667, 0.6667, 0.1224], ["C", 0.3333, 0.0, 0.1224], ["C", 0.1667, 0.1667, 0.1224], ["C", 0.3333, 0.5, 0.1224], ["C", 0.5, 0.8333, 0.1224], ["C", 0.5, 0.3333, 0.1224], ["C", 0.6667, 0.6667, 0.1224], ["C", 0.8333, 0.0, 0.1224], ["C", 0.6667, 0.1667, 0.1224], ["C", 0.8333, 0.5, 0.1224], ["C", 0.0, 0.8333, 0.1224], ["C", 0.0, 0.3333, 0.1224], ["Si", 0.1667, 0.6667, 0.1631], ["Si", 0.3333, 0.0, 0.1631], ["Si", 0.1667, 0.1667, 0.1631], ["Si", 0.3333, 0.5, 0.1631], ["Si", 0.5, 0.8333, 0.1631], ["Si", 0.5, 0.3333, 0.1631], ["Si", 0.6667, 0.6667, 0.1631], ["Si", 0.8333, 0.0, 0.1631], ["Si", 0.6667, 0.1667, 0.1631], ["Si", 0.8333, 0.5, 0.1631], ["Si", 0.0, 0.8333, 0.1631], ["Si", 0.0, 0.3333, 0.1631], ["C", 1.0, 0.5, 0.1766], ["C", 0.1667, 0.8333, 0.1766], ["C", 0.0, 0.0, 0.1766], ["C", 0.1667, 0.3333, 0.1766], ["C", 0.3333, 0.6667, 0.1766], ["C", 0.3333, 0.1667, 0.1766], ["C", 0.5, 0.5, 0.1766], ["C", 0.6667, 0.8333, 0.1766], ["C", 0.5, 1.0, 0.1766], ["C", 0.6667, 0.3333, 0.1766], ["C", 0.8333, 0.6667, 0.1766], ["C", 0.8333, 0.1667, 0.1766], ["Si", 1.0, 0.5, 0.2175], ["Si", 0.1667, 0.8333, 0.2175], ["Si", 0.0, 0.0, 0.2175], ["Si", 0.1667, 0.3333, 0.2175], ["Si", 0.3333, 0.6667, 0.2175], ["Si", 0.3333, 0.1667, 0.2175], ["Si", 0.5, 0.5, 0.2175], ["Si", 0.6667, 0.8333, 0.2175], ["Si", 0.5, 1.0, 0.2175], ["Si", 0.6667, 0.3333, 0.2175], ["Si", 0.8333, 0.6667, 0.2175], ["Si", 0.8333, 0.1667, 0.2175], ["C", 0.1667, 0.6667, 0.2311], ["C", 0.3333, 0.0, 0.2311], ["C", 0.1667, 0.1667, 0.2311], ["C", 0.3333, 0.5, 0.2311], ["C", 0.5, 0.8333, 0.2311], ["C", 0.5, 0.3333, 0.2311], ["C", 0.6667, 0.6667, 0.2311], ["C", 0.8333, 0.0, 0.2311], ["C", 0.6667, 0.1667, 0.2311], ["C", 0.8333, 0.5, 0.2311], ["C", 0.0, 0.8333, 0.2311], ["C", 0.0, 0.3333, 0.2311], ["H", 0.1667, 0.6667, 0.2542], ["H", 0.3333, 0.0, 0.2542], ["H", 0.1667, 0.1667, 0.2542], ["H", 0.3333, 0.5, 0.2542], ["H", 0.5, 0.8333, 0.2542], ["H", 0.5, 0.3333, 0.2542], ["H", 0.6667, 0.6667, 0.2542], ["H", 0.8333, 0.0, 0.2542], ["H", 0.6667, 0.1667, 0.2542], ["H", 0.8333, 0.5, 0.2542], ["H", 0.0, 0.8333, 0.2542], ["H", 0.0, 0.3333, 0.2542], ["O", 0.041, 0.1144, 0.844], ["O", 0.4971, 0.49, 0.9647], ["O", 0.5681, 0.7392, 0.8454], ["La", 0.2174, 0.7309, 0.7312], ["Zr", 0.651, 0.517, 0.6518], ["Zr", 0.3334, 0.8217, 0.9349], ["O", 0.2842, 0.1591, 0.8073], ["O", 0.2522, 0.7294, 0.7843], ["O", 0.8869, 0.5346, 0.7738], ["O", 0.59, 0.0119, 0.7856], ["O", 0.6595, 0.3493, 0.6269], ["O", 0.4981, 0.0006, 0.6294], ["O", 0.22, 0.1778, 0.9108], ["O", 0.1564, 0.3603, 0.6259], ["O", 0.625, 0.3238, 0.8165], ["O", 0.7849, 0.2527, 0.7385], ["La", 0.5795, 0.7797, 0.7975], ["O", 0.0248, 0.499, 0.9657], ["La", 0.4879, 0.231, 0.9293], ["O", 0.8256, 0.8805, 0.8066], ["O", 0.1786, 0.8333, 0.9637], ["O", 0.0493, 0.8847, 0.8791], ["O", 0.2747, 0.4684, 0.6881], ["O", 0.3687, 0.5198, 0.791], ["La", 0.0838, 0.9388, 0.9302], ["O", 0.5588, 0.3322, 0.745], ["O", 0.4816, 0.4843, 0.6278], ["O", 0.2625, 0.2221, 0.7347], ["O", 0.0051, 0.3149, 0.8016], ["O", 0.3109, 0.1685, 0.9655], ["O", 0.1862, 0.5507, 0.8385], ["O", 0.6958, 0.9783, 0.6837], ["La", 0.6893, 0.4591, 0.8621], ["O", 0.785, 0.8187, 0.9114], ["O", 0.3154, 0.9262, 0.8442], ["Zr", 0.185, 0.5216, 0.7944], ["O", 0.0026, 0.7282, 0.7171], ["La", 0.0126, 0.2788, 0.72], ["O", 0.0328, 0.0251, 0.6267], ["O", 0.6765, 0.1848, 0.9132], ["O", 0.2539, 0.063, 0.6859], ["Zr", 0.8707, 0.7058, 0.7907], ["La", 0.3421, 0.9743, 0.7947], ["Zr", 0.4251, 0.173, 0.7168], ["La", 0.492, 0.7498, 0.6657], ["O", 0.8344, 0.1444, 0.6276], ["Zr", 0.3284, 0.9696, 0.6563], ["O", 0.7071, 0.4986, 0.9129], ["O", 0.3319, 0.6642, 0.9634], ["O", 0.6186, 0.3816, 0.6852], ["La", 0.062, 0.9716, 0.7249], ["O", 0.0213, 0.1149, 0.6876], ["O", 0.5096, 0.0846, 0.6892], ["O", 0.1737, 0.8282, 0.6285], ["La", 0.9936, 0.2998, 0.8599], ["O", 0.1742, 0.4914, 0.7476], ["O", 0.3378, 0.9905, 0.9123], ["O", 0.6735, 0.3382, 0.9648], ["O", 0.8917, 0.451, 0.8718], ["La", 0.4008, 0.5112, 0.7295], ["O", 0.6555, 0.8236, 0.6266], ["La", 0.8505, 0.9179, 0.658], ["O", 0.8501, 0.1923, 0.9645], ["Zr", 0.661, 0.6379, 0.9349], ["La", 0.0917, 0.7053, 0.8605], ["O", 0.6543, 0.6652, 0.6799], ["O", 0.3352, 0.6681, 0.6267], ["La", 0.249, 0.3708, 0.9373], ["La", 0.5461, 0.0411, 0.8738], ["O", 0.3378, 0.1471, 0.6281], ["La", 0.1244, 0.553, 0.6565], ["O", 0.501, 0.9903, 0.9632], ["La", 0.8681, 0.4162, 0.9295], ["La", 0.6415, 0.9963, 0.7302], ["La", 0.804, 0.4853, 0.7226], ["La", 0.8334, 0.8851, 0.8603], ["O", 0.9927, 0.0247, 0.9642], ["O", 0.3511, 0.9944, 0.7414], ["O", 0.6663, 0.6281, 0.7747], ["La", 0.0375, 0.095, 0.7941], ["O", 0.4617, 0.7467, 0.7287], ["O", 0.1963, 0.6886, 0.9038], ["O", 0.4992, 0.8474, 0.9073], ["O", 0.0572, 0.8842, 0.7764], ["O", 0.7847, 0.0699, 0.873], ["La", 0.2228, 0.2457, 0.6569], ["La", 0.3712, 0.627, 0.8787], ["O", 0.9553, 0.4711, 0.6249], ["O", 0.1446, 0.3997, 0.8979], ["La", 0.7226, 0.2161, 0.6594], ["O", 0.4968, 0.2388, 0.8746], ["O", 0.906, 0.0532, 0.7463], ["La", 0.2476, 0.108, 0.8632], ["O", 0.8231, 0.6679, 0.6283], ["O", 0.6575, 0.807, 0.9643], ["O", 0.8299, 0.6668, 0.9631], ["La", 0.7731, 0.2779, 0.7875], ["O", 0.8735, 0.67, 0.833], ["La", 0.4767, 0.3695, 0.7883], ["O", 0.4634, 0.5302, 0.9102], ["O", 0.9313, 0.4057, 0.6898], ["O", 0.2891, 0.7898, 0.6801], ["La", 0.7338, 0.0051, 0.932]]}, "definitions": "The barrier for holes is the channel's valence edge less the insulator's, and that for electrons is the insulator's conduction edge less the channel's. By our own rule, the glass's valence edge passes over one filled level for every 20 anions, which in oxides usually puts it 0.2 to 0.7 eV under the highest, and with nitrogen can put it further. Its conduction edge passes over up to as many empty levels that are spread over fewer than ten atoms.", "notes_on_the_results": {"caveats": ["Half or more of this design's stacks partly crystallised, so its mean barriers aren't those of a wholly amorphous insulator."]}, "run_times": ["r²SCAN and HSE06 on the channel's crystal (8 atoms): 8 s on 16 vCPUs (Intel Xeon).", "melt, quench and vibrations of the glass with PET-MAD, 6 runs (91 atoms): 1,679 to 1,784 s each on 4 vCPUs (AMD EPYC).", "r²SCAN relaxation of the glass in the DFT code, 6 runs (91 atoms): 136 to 759 s each on 16 vCPUs (AMD EPYC, Intel Xeon).", "levels of the glass in the DFT code, once with HSE06 and twice with dielectric-dependent PBE0, 6 runs (91 atoms): 269 to 463 s each on 16 vCPUs (AMD EPYC, Intel Xeon).", "melt and quench of the insulator on the channel with PET-MAD, 10 runs (271 atoms): 779 to 1,864 s each on 16 vCPUs (AMD EPYC, Intel Xeon).", "r²SCAN relaxation of the stack in the DFT code, 10 runs (367 atoms): 236 to 747 s each on 16 vCPUs (AMD EPYC, Intel Xeon)."]}